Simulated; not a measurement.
{"formula": "HoRh", "space_group": "Pm-3m", "property": "surface energy and work function", "of": {"face": "(1 0 0)", "termination": "half a plane of Rh, with Ho at 1.69 Å beneath it as cut"}, "method": {"name": "r²SCAN on a slab", "program": "our DFT code", "known_error": "In our r²SCAN tests, work functions were 0.2 eV too low on average and up to 0.7 (37 faces of 16 crystals), and five elements' mean surface energies within 21% of measurement; compounds' are untested."}, "notes": ["The surface stress is rough: in our test on one face of a metal, it went from 0.8 to 1.9 N/m with the mesh and the thickness.", "The cut leaves half of one plane on each side, and a face that ends in a whole plane can have very different values.", "The cut breaks 35.0 Ho–Rh (2.93 Å), 26.2 Rh–Rh (3.38 Å) and 8.7 Ho–Ho (3.38 Å) bonds per nm², for the two new faces together.", "The slab is bare and stoichiometric. A learned potential (PET-OMat) chose its cut and starting positions, from which r²SCAN relaxed it. A reconstruction may have been missed, and no other thickness was tried.", "The remaining notes are on the crystal's structure and ground state.", "Ho is calculated as trivalent, with its 4f electrons held in the core, so their moment and levels are left out. Its PAW file is pslibrary's, regenerated with an added f projector that was set by agreement with VASP."], "structure": {"cell": {"a": 3.381}, "sites": [["Ho", "1a", 0, 0, 0], ["Rh", "1b", 0.5, 0.5, 0.5]], "relaxed_in": "r²SCAN", "starting_structure": "a measured one from the Crystallography Open Database", "slab": {"atoms": 20, "thickness_A": 16.9, "surface_cell": {"a": 4.78, "b": 4.78, "gamma": 90.0}}}, "values": {"surface_energy_J_per_m2": 1.75, "work_function_eV": 3.62, "tensile_surface_stress_averaged_over_directions_N_per_m": -0.9, "outer_atoms_move_out_from_slab_middle_A": {"Rh": -0.48}}, "ground_state": {"method": "r²SCAN", "program": "our DFT code", "energy_above_hull_meV_per_atom": 0, "magnetic_order_without_4f_moments": "none"}, "notes_on_the_results": {"notes": ["Another cut of this face gives 2.07 J/m², as the mean of its two sides.", "Another cut of this face gives 1.83 J/m²."]}, "run_times": {"this_property": ["The learned potential PET-OMat, first guess at the structure, which DFT may not use (2 atoms): 9 s on 4 vCPUs (AMD EPYC).", "The learned potential PET-OMat, screening and relaxations of candidate slabs, 3 runs (at most 112 atoms): from 13 s (1 face) to 42 s (7 faces) on 16 vCPUs, summing to 73 s.", "Our DFT code, r²SCAN relaxation in a fixed cell, 6 runs (cell with vacuum): from 14 s (20 atoms, 64 k-points, 4 steps) to 63 s (32 atoms, 40 k-points, 6 steps) on 16 vCPUs (AMD EPYC), summing to 2.4 min.", "Our DFT code, r²SCAN single point, 5 runs (cell with vacuum): from 19 s (14 atoms, 192 k-points) to 61 s (32 atoms, 84 k-points) on 16 vCPUs (AMD EPYC), summing to 2.4 min.", "Our DFT code, r²SCAN single point, 6 runs: from 10 s (2 atoms, 5,120 k-points) to 1.7 min (4 atoms, 2,856 k-points) on 4 vCPUs (AMD EPYC), summing to 3.4 min.", "Together these used 1.8 vCPU-hours.", "These runs were for 6 cuts of its faces together."]}}